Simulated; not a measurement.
{"formula": "Ta2WB2", "space_group": "P4/mbm", "property": "optical response and colour of a metal", "method": {"name": "r²SCAN", "program": "dft", "known_error": "In our tests on 21 metals, its reflectance near 633 nm missed the measured one by 4 percentage points in the median, but by 19 to 28 in copper, TiN and AuAl₂, and in an earlier test by 38 in VN."}, "notes": ["The spectrum is that of independent particles, without local fields or spin–orbit coupling. The free electrons' damping isn't calculated, but taken as 0.1 eV. The transitions between bands are smeared by 0.1 eV, and their lifetimes, which would smooth peaks and dips, are left out.", "A reflectance is a flat surface's at normal incidence, and the colour is that of its mirror reflection in daylight. They and ε are means over polarisations. The film is free-standing and has that mean ε, and the sunlight is AM1.5G. The sphere is far smaller than the wavelength, and a value for a range is a mean over photon energy.", "The lowest plasmon is taken as the first energy at which ε₁ rises through zero with an ε₂ under 2, or under 5 if that zero is sharp. The strongest peak of energy loss can lie far higher. Over 8 eV ε₁ often grazes zero, so the plasmon can be many eV wide, and another zero could have counted. Its energy hasn't been tested against measurement."], "structure": {"cell": {"a": 6.094, "c": 3.275}, "sites": [["Ta", "4g", 0.1772, 0.6772, 0], ["W", "2b", 0, 0, 0.5], ["B", "4h", 0.3891, 0.8891, 0.5]], "relaxed_in": "r²SCAN", "starting_structure": "a calculated one from the Alexandria database"}, "values": {"unscreened_plasma_energy_of_free_electrons_eV": 3.32, "least_unscreened_plasma_energy_over_polarisations_eV": 3.07, "polarisation_of_plasmon_and_onset": "along c", "lowest_plasmon_eV": 22.96, "interband_onset_eV": null, "reflectance_percent": {"450 nm": 49, "550 nm": 52, "633 nm": 56, "650 nm": 56}, "permittivity_at_633_nm": {"ε1": 3.3, "ε2": 26}, "interband_ε2": {"0.5 eV": 57, "0.75 eV": 49, "1 eV": 42, "1.25 eV": 37, "1.5 eV": 32, "2 eV": 25, "3 eV": 19, "5 eV": 14}, "colour_CIELAB": {"L*": 77, "a*": 3, "b*": 3, "C*": 5}, "sunlight_absorbed_by_an_opaque_piece_percent": 43, "daylight_through_a_10_nm_film_percent": 21, "width_of_hyperbolic_range_eV": 0.0, "absorption_of_a_small_sphere_in_water_um2_per_um3": {"400 to 700 nm": 11, "700 to 1350 nm": 4.0}, "mean_interband_ε2_from_800_to_2500_nm": 42}, "ground_state": {"method": "r²SCAN", "program": "dft", "energy_above_hull_meV_per_atom": 0, "magnetic_order": "none"}, "notes_on_the_results": {"notes": ["The DFT code found the electrons' ground state again for the spectrum, with its own PAW datasets, at the structure that an earlier build had relaxed. Since the spectrum nears the absorption edge of a shell in those datasets' cores, the DFT code then generated new datasets on the fly, with more valence electrons, and repeated the SCF. The spectrum is from those. The spectrum's ε₁ includes, at each photon energy, the part from the empty bands above those that are summed, and from the atoms' cores where their datasets allow that.", "The free electrons' plasma energy is 3.32 eV (3.1 across c and 3.8 along c). The plasmon is given for light polarised along c, where the crystal conducts best. That polarisation's ε₁ first rises through zero at 0.95 eV, but with an ε₂ of 39 that is too damped to count as a plasmon. The lowest zero that is sharp, or has little loss, is the plasmon at 22.96 eV.", "For light polarised along c, the ε₂ of the transitions between bands is already over 1 at 0.3 eV, the lowest energy that is looked at, so no onset is given. A clear window, in which it stays under 1 just above the plasmon, is looked for only where the plasmon lies under 5 eV.", "At 633 nm, depending on the polarisation, it reflects 57% across c and 54% along c, a contrast of 3 points.", "The absorption of a small sphere of it in water has no strong, clear peak between 0.5 and 5 eV, but rises to 36 μm² per μm³ by 5 eV. The sphere's plasmon needs ε₁ near −3.5 and a small ε₂.", "From 0.43 eV to 0.95 eV, ε₁ is negative for one polarisation and positive for another, and that is the widest of several such stretches. But to count as hyperbolic it has to be larger in size than ε₂ in both, and no such range is 0.05 eV wide. Within that stretch it comes nearest at 0.53 eV, where ε is 11 + 63i across c and −11 + 64i along c."]}, "run_times": {"this_property": ["r²SCAN single point with independent-particle optics (10 atoms, 450 k-points, 73 empty bands, k·p interpolation between 225 of the k-points): 2.1 min on 16 vCPUs (Intel Xeon)."]}}